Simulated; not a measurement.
{"formula": "GaAlN2", "space_group": "Pmc2_1", "property": "infrared spectrum", "method": {"name": "r²SCAN, from the harmonic vibrations at Γ and the Born charges", "program": "dft", "known_error": "In our tests of r²SCAN on 200 measured infrared and Raman lines of 41 crystals, half of the frequencies were within 1.6% and nine in ten within 7%, soft ones worst, but no intensity was compared with a measurement."}, "notes": ["By symmetry, the optical modes are 4A2, seen in Raman spectra alone; and 7A1 + 3B1 + 7B2, seen in both Raman and infrared spectra.", "The lines are at their harmonic, transverse frequencies. Stability away from Γ wasn't calculated. Intensities are areas, averaged over directions and for a mole of the formula as it's written. A relative one has the largest as 100, and is null where symmetry forbids the line. Brackets give the direction of the field that is absorbed. Only the main shares of the kinetic energy are given. A line with no motion named may still stretch bonds.", "The remaining notes are on the crystal's structure and ground state.", "The gap in r²SCAN is typically 20 to 30% too narrow, by our tests."], "structure": {"cell": {"a": 3.145, "b": 5.438, "c": 5.093}, "sites": [["Ga", "2a", 0, 0.1683, 0], ["Al", "2b", 0.5, 0.3342, 0.4995], ["N", "2a", 0, 0.1734, 0.385], ["N", "2b", 0.5, 0.3404, 0.8712]], "relaxed_in": "r²SCAN", "starting_structure": "an ordered model of a disordered alloy, made by putting other elements into a structure from the Materials Project or the Crystallography Open Database and relaxing it with the learned potential PET-OMat"}, "values": {"infrared_active_lines": 17, "strongest_line_cm-1": 581, "its_intensity_km_per_mol": 1075, "total_intensity_km_per_mol": 3892, "highest_polar_longitudinal_frequency_cm-1": 848, "lines": [{"frequency_cm-1": 147, "symmetry": "A2", "relative_intensity": null, "raman_active": true, "kinetic_energy": "Ga 89%"}, {"frequency_cm-1": 174, "symmetry": "A1 (∥ c)", "relative_intensity": 0, "raman_active": true, "kinetic_energy": "Ga 72%"}, {"frequency_cm-1": 219, "symmetry": "B2 (∥ b)", "relative_intensity": 0, "raman_active": true, "kinetic_energy": "Ga 80%"}, {"frequency_cm-1": 228, "symmetry": "A2", "relative_intensity": null, "raman_active": true, "kinetic_energy": "Al 69%, N 30%"}, {"frequency_cm-1": 266, "symmetry": "B1 (∥ a)", "relative_intensity": 1, "raman_active": true, "kinetic_energy": "Al 47%, Ga 36%, N 18%"}, {"frequency_cm-1": 315, "symmetry": "A1 (∥ c)", "relative_intensity": 3, "raman_active": true, "kinetic_energy": "Al 47%, Ga 38%, N 15%"}, {"frequency_cm-1": 397, "symmetry": "B2 (∥ b)", "relative_intensity": 4, "raman_active": true, "kinetic_energy": "Al 41%, Ga 39%, N 20%"}, {"frequency_cm-1": 431, "symmetry": "A1 (∥ c)", "relative_intensity": 0, "raman_active": true, "kinetic_energy": "Al 53%, Ga 27%, N 19%"}, {"frequency_cm-1": 471, "symmetry": "B2 (∥ b)", "relative_intensity": 0, "raman_active": true, "kinetic_energy": "Al 64%, Ga 20%, N 16%"}, {"frequency_cm-1": 567, "symmetry": "A2", "relative_intensity": null, "raman_active": true, "kinetic_energy": "N 89%", "motion": "stretches Ga–N"}, {"frequency_cm-1": 581, "symmetry": "A1 (∥ c)", "relative_intensity": 100, "raman_active": true, "kinetic_energy": "N 76%, Al 19%", "motion": "stretches Ga–N"}, {"frequency_cm-1": 588, "symmetry": "B1 (∥ a)", "relative_intensity": 68, "raman_active": true, "kinetic_energy": "N 87%", "motion": "stretches Ga–N"}, {"frequency_cm-1": 597, "symmetry": "B2 (∥ b)", "relative_intensity": 43, "raman_active": true, "kinetic_energy": "N 80%, Al 16%", "motion": "stretches Ga–N"}, {"frequency_cm-1": 616, "symmetry": "A1 (∥ c)", "relative_intensity": 11, "raman_active": true, "kinetic_energy": "N 74%, Al 24%", "motion": "stretches Al–N and Ga–N"}, {"frequency_cm-1": 647, "symmetry": "B2 (∥ b)", "relative_intensity": 60, "raman_active": true, "kinetic_energy": "N 69%, Al 31%", "motion": "stretches Al–N"}, {"frequency_cm-1": 669, "symmetry": "A2", "relative_intensity": null, "raman_active": true, "kinetic_energy": "N 70%, Al 30%", "motion": "stretches Al–N"}, {"frequency_cm-1": 678, "symmetry": "A1 (∥ c)", "relative_intensity": 8, "raman_active": true, "kinetic_energy": "N 86%", "motion": "stretches Al–N"}, {"frequency_cm-1": 680, "symmetry": "B1 (∥ a)", "relative_intensity": 46, "raman_active": true, "kinetic_energy": "N 73%, Al 27%", "motion": "stretches Al–N"}, {"frequency_cm-1": 711, "symmetry": "B2 (∥ b)", "relative_intensity": 6, "raman_active": true, "kinetic_energy": "N 90%", "motion": "stretches Ga–N and Al–N"}, {"frequency_cm-1": 724, "symmetry": "B2 (∥ b)", "relative_intensity": 4, "raman_active": true, "kinetic_energy": "N 96%", "motion": "stretches Al–N"}, {"frequency_cm-1": 732, "symmetry": "A1 (∥ c)", "relative_intensity": 7, "raman_active": true, "kinetic_energy": "N 93%", "motion": "stretches Al–N"}]}, "ground_state": {"method": "r²SCAN", "program": "dft", "energy_above_hull_meV_per_atom": 3, "magnetic_order": "none"}, "notes_on_the_results": {"notes": ["The Born charges, as means over directions and each element's atoms, are 2.62 for Ga, 2.61 for Al and −2.62 for N."]}, "run_times": {"this_property": ["r²SCAN DFPT Γ-point phonons, permittivity and Born charges with their ground state (8 atoms, 108 k-points, 108-point k-mesh for the density and further k-points of its own for the field's response): 10 s on 16 vCPUs (AMD EPYC)."]}}